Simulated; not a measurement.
{"formula": "YBiO4", "space_group": "P2/c", "property": "point defect", "of": {"defect": "Mg on Y's site"}, "method": {"name": "DD-RSH-CAM supercell at one k-point, with the atoms held where r²SCAN left them after a search in PBEsol, and corrected for its size", "program": "VASP 6.6.1, with our DFT code for the band gap and the permittivities, and pydefect 0.10.1 for the correction", "known_error": "Four deep acceptors' levels were 0.4 to 1.2 eV deeper than measured."}, "notes": ["Charges from +3 to −1 were calculated, in a supercell of 72 atoms whose images lie 9.6 Å apart. There, at one mean-value k-point, away from Γ, VASP relaxed 18 defect structures with PBEsol, and then, with r²SCAN, the best at each charge that the defect held. A relaxation stops, often at its first step in the second functional, once it is predicted to gain under 4 meV more in the first or 8 meV in the second, and that gain is counted. One that runs out of steps may have up to 50 meV left. The size correction (after Kumagai and Oba) uses a static permittivity of 18 to 32 by axis.", "This Mg has no valence electron left to give once the defect's charge is −1, so at +3 the further holes are on the host's atoms. Only the nearest neighbours are listed, so longer bonds may be left out.", "In our tests on nine oxides of Zn, Cd or main-group metals, DD-RSH-CAM's gap was always wider than the measured one, by 0.7 eV on average. So this gap may be too wide, and levels may lie nearer one edge or both than is given.", "The remaining notes are on the crystal's structure and ground state.", "The gap in r²SCAN is typically 20 to 30% too narrow, by our tests."], "caution": "Some of these results are doubtful; see the notes after them.", "values": {"host_band_gap_eV": 3.04, "stable_charges": [3, 2, -1], "further_charges_may_be_stable": true, "transition_levels": [{"charges": "+3/+2", "above_valence_band_eV": 1.74, "below_conduction_band_eV": 1.3}, {"charges": "+2/-1", "above_valence_band_eV": 1.75, "below_conduction_band_eV": 1.29}]}, "structure": {"cell": {"a": 5.251, "b": 5.509, "c": 5.469, "beta": 94.39}, "sites": [["Y", "2e", 0, 0.2341, 0.25], ["Bi", "2f", 0.5, 0.7147, 0.25], ["O", "4g", 0.2442, 0.0593, 0.5709], ["O", "4g", 0.2529, 0.4508, 0.9779]], "relaxed_in": "r²SCAN", "starting_structure": "a calculated one, made by putting other elements into a structure from the Materials Project or the Crystallography Open Database and relaxing it with the learned potential PET-OMat"}, "ground_state": {"method": "r²SCAN", "program": "our DFT code", "energy_above_hull_meV_per_atom": 0, "magnetic_order": "none"}, "notes_on_the_results": {"notes": ["VASP then ran DD-RSH-CAM on six of the defect's structures and on the perfect cell, with the atoms held. Those are the states that were stable in r²SCAN or might become so, and the hybrid hasn't tested any other charge. The valence-band top is the perfect cell's highest level, moved by r²SCAN's step from its k-point to the true top, and the gap of 3.0 eV is DD-RSH-CAM's by our DFT code. These values leave out spin–orbit coupling, which widens the ground state's gap by 0.03 eV. DD-RSH-CAM's share of exact exchange falls from 100% at short range to 18% at long range, which is the inverse of the crystal's electronic permittivity, and is half way between at 0.3 Å.", "As the Fermi level rises through the gap, the defect's charge goes from +3 to +2, then −1. (+3/+2) lies 1.74 eV above the valence-band top and 1.30 eV below the conduction-band bottom. (+2/−1) lies 1.75 eV above the valence-band top and 1.29 eV below the conduction-band bottom. It takes more than one electron at once, but there the charge +1 lies 0.07 eV higher and 0 lies 0.09 eV higher, so near that a negative U isn't shown.", "Counting from the valence-band top, the study from r²SCAN's energies, in HSE06's gap of 2.2 eV, has (+3/+2) at 1.06 eV; (+2/−1) at 1.11 eV. That puts (+3/+2) 1.10 eV and (+2/−1) 1.05 eV below HSE06's conduction-band bottom.", "At a charge of −1, it has 6 O at 2.14 to 2.45 Å, where Y had 8 O at 2.30 to 2.47 Å (of which 2 O are now 2.76 Å away). At a charge of +2, with one unpaired electron and 55% of the atoms' spin on one O, it has 7 O at 2.04 to 2.45 Å, where Y had 8 O at 2.30 to 2.47 Å (of which 1 O is now 2.81 Å away), and lies 0.5 Å off the site, and one O atom has moved 1.4 Å off its site, and two O have formed a bond of 1.39 Å. At a charge of +3, it has 6 O at 2.00 to 2.28 Å, where Y had 8 O at 2.30 to 2.47 Å (of which 2 O are now 2.58 to 2.91 Å away), and lies 0.7 Å off the site, and one O atom has moved 1.4 Å towards the defect's site, and two O have formed a bond of 1.43 Å.", "At a charge of +2, DD-RSH-CAM leaves a force of 2.8 eV/Å, net of any in the perfect cell, on an atom, so that state might gain up to some tenths of an eV by relaxing."]}, "run_times": {"this_property": ["Our DFT code, r²SCAN DFPT permittivity and Born charges with their ground state (12 atoms, 150 k-points, further k-points of its own for the field's response): 91 s on 16 vCPUs (AMD EPYC).", "Our DFT code, RPA@r²SCAN dielectric matrix at one q-point with its ground state (12 atoms, 4 k-points, 658 empty bands, 150 eV screening cutoff): 13 s on 16 vCPUs (AMD EPYC).", "Our DFT code, DD-RSH-CAM single point (12 atoms, 90 k-points): 66 s on 16 vCPUs (AMD EPYC).", "Our DFT code, DD-RSH-CAM's screened stand-in single point with band energies (12 atoms, 90 k-points, bands at 1 k-point): 71 s on 16 vCPUs (AMD EPYC).", "Our DFT code, r²SCAN single point (12 atoms, 60 k-points): 5 s on 4 vCPUs (Intel Xeon 6975P-C).", "Our DFT code, HSE06 single point with band energies (12 atoms, 90 k-points, bands at 1 k-point): 70 s on 16 vCPUs (AMD EPYC).", "Our DFT code, r²SCAN single point with band energies (12 atoms, 126 k-points, bands at 4 k-points): 10 s on 4 vCPUs (AMD EPYC).", "Our DFT code, r²SCAN DFPT Γ-point phonons, permittivity and Born charges with their ground state (12 atoms, 150 k-points, further k-points of its own for the field's response): 2.1 min on 16 vCPUs (AMD EPYC).", "pydefect, finite-size charge corrections, 32 runs: 2 to 4 s each on 4 vCPUs, summing to 96 s.", "Its runs, timed or not, include those on the perfect crystal, and the semilocal search for the defect's structures."]}}